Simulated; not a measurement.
{"step": "CF3* → CF2* + F*", "face": "Ru(0001)", "about": "Part of a network of reactions for the thermal atomic layer deposition of Ru on itself. The slab was cut from the crystal at rev-vdW-DF2's lattice (a = 2.711, c = 4.276 Å), and is 6.4 Å thick, with its lowest 50% of atoms held. In rev-vdW-DF2's tests of this slab with Cl, CO and an adatom, a finer k-mesh than the energies' moved an energy of adsorption by up to 0.01 eV (0.5%), a wider cell (where the site was the same) by 0.01 eV (0.6%), and more held layers by 0.07 eV (3.3%), where the percentages are of those energies' mean size.", "method": "Plane-wave PAW DFT in our DFT code. rev-vdW-DF2 made the structures and vibrations, from starts that learned potentials proposed, and r²SCAN+rVV10, optB88-vdW and RPBE are single points on those structures. optB88-vdW is close kin to rev-vdW-DF2, so their agreement shows little, and RPBE has no dispersion, so it binds large fragments too weakly. A star marks what is adsorbed. Each fragment is alone in its cell on a clean face, where a film that grows is crowded and rough. Energies are electronic, with no zero-point energy unless they say so. The slab is Ru64, with its lowest 32 atoms held, in a cell of 1.02 nm² by 22.5 Å, with a dipole correction. Its k-mesh is 2×2 shifted for structures and 3×3 shifted for energies, which are extrapolated from a Gaussian smearing of 0.2 eV. Each energy had a search for lower electronic states. rev-vdW-DF2's also tested for a magnet, and the other methods have spin only where it found one. Wavenumbers are with the slab held still, so by the reduced mass the stretch of a bond to one of its atoms is too low, by up to about half where that atom is much the lighter. Reactants and products are each at their lowest found, and apart, from runs that aren't among those timed here. Atoms count as bonded within 1.22 times the sum of their covalent radii plus 0.1 Å, and hollows of different stacking aren't told apart.", "search": "The learned potential PET-MAD began 18 scans and 40 guesses with the bonds half made, and refined the lowest, which it also tried at 24 other places. Another learned potential climbed from 32 copies of the lowest tops. DFT tried 2 of the lowest paths, and a lower one may exist. Moves between sites and conformers are taken to be faster than the step. One calculator jumped between all these structures, which is the likely cause of any warning on its trajectory's energy.", "known_errors": ["Against 15 barriers of small molecules on Ru, Rh, Ir and NiAl, derived from measurements (three are those of functionals that match molecular beams, one of them RPBE), the mean absolute error was 0.41 eV (46% of the mean size) in rev-vdW-DF2, 0.50 (55%) in r²SCAN+rVV10, 0.35 (39%) in optB88-vdW and 0.16 (18%) in RPBE. On average rev-vdW-DF2 put the 7 from the gas 0.56 eV (77%) too low, the 5 splittings on the surface 0.29 eV (31%) too low and the 3 recombinations 0.28 eV (22%) too high. In rev-vdW-DF2, 29 differences between them of over 0.2 eV (0.87 on average) were 58% off, and 86% had the right sign. So rev-vdW-DF2 missed our pass mark (0.2 eV and 25%, with differences under 50% off and 85% right in sign). RPBE met it. Trends between faces are barely tested. No measured case had a halogen, a precursor or a large ligand, or was on Mo or a silicide.", "A random 162 steps were searched again on PET-MAD alone, about three times as hard and from another seed. In rev-vdW-DF2 its top was over 0.1 eV lower (about 14% of a typical barrier) in 24, and that much higher in 11. Only 10 of the lower ones were converged saddles that lead to the products, and those were at most 0.5 eV lower.", "As a test of the program alone, VASP made r²SCAN+rVV10 single points on the same structures for 1099 steps of smaller fragments without spin. Its barriers differed from our DFT code's by a mean 0.004 eV (0.6% of their mean size), and by at most 0.03."], "outcome": "The top is a saddle that was converged on DFT's forces, with a negative curvature along its mode. DFT relaxations from its two sides gave the structures before and after it. Those could stop at 0.05 eV/Å, so either may be a shelf and no true minimum.", "top_above_the_reactants_eV": {"rev-vdW-DF2": 0.1, "r²SCAN+rVV10": 0.12, "optB88-vdW": 0.09, "RPBE": 0.14, "range": "0.05 eV, 44% of their mean size (0.03 eV without RPBE)"}, "reaction_energy_eV": {"rev-vdW-DF2": -0.55, "r²SCAN+rVV10": -0.59, "optB88-vdW": -0.55, "RPBE": -0.4, "range": "0.19 eV, 36% of their mean size (0.04 eV without RPBE)", "signs": "agree"}, "rates": {"about": "By transition-state theory, at kT/h over the highest in free energy of the top and the two sides, with no tunnelling, diffusion or count of equivalent paths. Where two fragments meet, a constant is per site, and is to be multiplied by both coverages. The adsorbate's atoms vibrate harmonically on a rigid slab, with imaginary modes and those under 50 cm⁻¹ raised to that, which understates the entropy of what is loosely bound.", "°C": [200, 300, 400], "forward": {"rev-vdW-DF2_zero_point_change_to_the_top_eV": -0.03, "rev-vdW-DF2_prefactor_over_the_top_at_300_°C_per_s": "4.0e+12", "log10_rate_constant_per_s": {"rev-vdW-DF2": [11.8, 12.0, 12.1], "r²SCAN+rVV10": [11.6, 11.8, 12.0], "optB88-vdW": [11.9, 12.1, 12.2], "RPBE": [11.3, 11.6, 11.8], "range": [0.6, 0.5, 0.4], "range_without_RPBE": [0.3, 0.3, 0.2]}}, "backward": {"rev-vdW-DF2_zero_point_change_to_the_top_eV": 0.03, "rev-vdW-DF2_prefactor_over_the_top_at_300_°C_per_s": "5.2e+12", "log10_rate_constant_per_s": {"rev-vdW-DF2": [5.5, 6.7, 7.6], "r²SCAN+rVV10": [4.8, 6.2, 7.2], "optB88-vdW": [5.6, 6.9, 7.7], "RPBE": [6.7, 7.7, 8.5], "range": [1.9, 1.5, 1.3], "range_without_RPBE": [0.8, 0.7, 0.5]}}}, "in_rev-vdW-DF2": {"apart": {"CF3*": "C to 1 Ru", "F*": "F to 3 Ru", "CF2*": "C to 2 Ru"}, "along_the_path": {"before": {"eV_against_the_top_on_the_structures_mesh": -0.11, "parting_F1–C2_Å": 1.46, "bonded": "C to 1 Ru"}, "top": {"eV_against_the_top_on_the_structures_mesh": 0.0, "parting_F1–C2_Å": 1.83, "bonded": "F to 1 Ru; C to 1 Ru"}, "after": {"eV_against_the_top_on_the_structures_mesh": -0.34, "parting_F1–C2_Å": 2.92, "bonded": "F to 1 Ru; C to 1 Ru"}}, "at_the_top": {"bonds_to_the_slab_Å": {"F1–Ru(s)": [2.11], "C2–Ru(s)": [2.04]}, "own_bonds_Å": {"C2–F3": 1.33, "C2–F4": 1.33}, "bader_charge_e": -0.59, "bader_charges_e": {"F1": -0.58, "C2": 1.27, "F3": -0.64, "F4": -0.64}, "work_function_eV": {"clean": 5.3, "with_it": 5.5}, "d_band_centre_of_the_bonded_atoms_when_clean_eV": -1.46, "largest_move_of_a_slab_atom_Å": 0.08, "wavenumbers_cm-1": "281i 44 66 101 215 237 322 325 518 641 1071 1097", "structure_Å": "F1 0.00 0.00 2.09; C2 1.83 0.01 2.07; F3 1.97 1.09 2.84; F4 1.98 -1.05 2.86; Ru(s) -0.43 0.00 0.02; Ru(s) 2.26 0.00 0.08"}}, "run_times": ["a search for a fragment's poses with the learned potential PET-MAD (68 atoms): 289 s on 16 vCPUs (AMD EPYC).", "a search for a step's saddles with the learned potential PET-MAD (68 atoms): 663 s on 16 vCPUs (AMD EPYC).", "rev-vdW-DF2 search for a saddle and its ends in our DFT code, with the learned potential PET-MAD choosing the steps (68 atoms): 600 s on 16 vCPUs (AMD EPYC).", "rev-vdW-DF2 relaxation of a slab in our DFT code (64 atoms): 29 s on 16 vCPUs (AMD EPYC).", "rev-vdW-DF2 single point on a slab in our DFT code, with a search for lower electronic states, 3 runs (64 to 68 atoms): 16 to 310 s each on 16 vCPUs (AMD EPYC).", "r²SCAN+rVV10 single point on a slab in our DFT code, with a search for lower electronic states, 2 runs (64 to 68 atoms): 130 to 139 s each on 16 vCPUs (AMD EPYC).", "optB88-vdW single point on a slab in our DFT code, with a search for lower electronic states, 2 runs (64 to 68 atoms): 32 to 83 s each on 16 vCPUs (AMD EPYC).", "RPBE single point on a slab in our DFT code, with a search for lower electronic states, 2 runs (64 to 68 atoms): 24 to 54 s each on 16 vCPUs (AMD EPYC).", "searches for saddles and their ends with a learned potential, and not DFT (68 atoms): 10 s on one shared H100.", "rev-vdW-DF2 force constants of an adsorbate by finite differences in our DFT code (68 atoms): 518 s on 16 vCPUs (AMD EPYC)."]}